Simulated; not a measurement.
{"formula": "C14H10N2O", "space_group": "P-1", "property": "refractive index and optical absorption", "method": {"name": "r²SCAN+rVV10 by independent particles, moved to HSE06's gap, without excitons, local fields, phonons or spin–orbit coupling", "program": "dft", "known_error": "In our tests on three crystals of molecules or rare-gas atoms the refractive index was 6 to 9% too high, partly because their relaxed cells are denser than the measured ones."}, "notes": ["Local fields, which are strong in a molecule or a molecular ion, would lower the index most along its bonds, and can halve the birefringence, though they hardly changed a carbonate's.", "The onsets rest on HSE06's gap, which is too narrow in such crystals, and leave out excitons, which lower a real edge and so take back much of that error, or reverse it. In our two tests, that gap lay 0.3 and 0.4 eV above the measured edge of absorption.", "Coordinates of k are in the reciprocal axes of the conventional cell.", "The remaining notes are on the crystal's structure and ground state.", "In a crystal of molecules, the gap in r²SCAN+rVV10 was typically 35 to 45% narrower than by G₀W₀ in our tests."], "values": {"refractive_index_at_long_wavelengths": 1.89, "electronic_permittivity": 3.56, "refractive_index_at_589_nm": 1.97, "refractive_index_at_589_nm_by_polarisation": {"at 44° from c": 1.6, "at 51° from c": 2.06, "at 37° from b": 2.21}, "birefringence_at_long_wavelengths": 0.519, "birefringence_at_589_nm": 0.618, "abbe_number": 13, "onset_of_direct_absorption_at_1_per_μm_eV": 3.69, "onset_above_band_gap_eV": 0.03, "onset_of_direct_absorption_at_10_per_μm_eV": 3.71, "direct_absorption_at_589_nm_per_μm": 0, "efficiency_of_an_ideal_solar_cell_0.5_μm_thick_by_direct_absorption_percent": 0.6}, "structure": {"cell": {"a": 7.802, "b": 8.614, "c": 8.761, "alpha": 67.04, "beta": 73.76, "gamma": 74.84}, "sites": [["C", "2i", 0.0026, 0.3322, 0.2183], ["C", "2i", 0.0464, 0.9311, 0.7889], ["C", "2i", 0.0517, 0.5148, 0.7412], ["C", "2i", 0.0635, 0.5961, 0.2152], ["C", "2i", 0.11, 0.7912, 0.7345], ["C", "2i", 0.1295, 0.0446, 0.1171], ["C", "2i", 0.179, 0.3061, 0.121], ["C", "2i", 0.245, 0.5657, 0.1226], ["C", "2i", 0.2428, 0.1607, 0.0733], ["C", "2i", 0.2911, 0.7762, 0.625], ["C", "2i", 0.3194, 0.743, 0.475], ["C", "2i", 0.392, 0.2082, 0.4455], ["C", "2i", 0.4412, 0.8015, 0.6638], ["C", "2i", 0.4918, 0.7343, 0.3752], ["H", "2i", 0.0195, 0.711, 0.248], ["H", "2i", 0.1333, 0.0249, 0.7531], ["H", "2i", 0.188, 0.484, 0.6743], ["H", "2i", 0.18, 0.9315, 0.0807], ["H", "2i", 0.2084, 0.7267, 0.4342], ["H", "2i", 0.2745, 0.1864, 0.4181], ["H", "2i", 0.38, 0.1414, 0.0024], ["H", "2i", 0.4205, 0.3992, 0.01], ["H", "2i", 0.4272, 0.8281, 0.7783], ["H", "2i", 0.4866, 0.2939, 0.7398], ["O", "2i", 0.3594, 0.6601, 0.0839], ["N", "2i", 0.2888, 0.4245, 0.0752], ["N", "2i", 0.3641, 0.2418, 0.5878]], "relaxed_in": "r²SCAN+rVV10", "starting_structure": "a measured one from the Crystallography Open Database"}, "ground_state": {"method": "r²SCAN+rVV10", "program": "dft", "energy_above_hull_meV_per_atom": 184, "magnetic_order": "none"}, "notes_on_the_results": {"notes": ["Every transition is moved up by 0.72 eV, which makes the least direct gap 3.69 eV, as in HSE06. The band gap in HSE06 is 3.67 eV, and without phonons nothing is absorbed between the two.", "The transition across r²SCAN+rVV10's least direct gap, at a point near k = (0.42, 0.46, 0.22), is weak: its Kane energy 2|p|²/m is 0.69 eV, as a mean over polarisations. The first transition at that point whose mean Kane energy is 1 eV or more lies 0.49 eV higher. But absorption is strong just above that gap, so the transition across the least direct gap doesn't describe the edge.", "Some polarisation reaches 1 per μm at 3.69 eV, and at 3.96 eV all of them do, a spread of 0.27 eV. The first polarisation lies at 17° from b and the last at 36° from c, 88° apart.", "Up to 11 eV, the mean ε₂, smoothed by 0.1 eV, has peaks of 5.6 at 4.2 eV, 6.4 at 5.4 eV, 3.8 at 6.2 eV and 1.3 at 8.6 eV."]}, "run_times": {"this_property": ["HSE06 single point with band energies (54 atoms, 3×3×3 k-mesh, bands at 9 k-points): 47 s on 32 vCPUs (Intel Xeon).", "r²SCAN+rVV10 single point with independent-particle optics (54 atoms, 36 k-points, 209 bands, k·p interpolation between the k-points): 37 s on 16 vCPUs (AMD EPYC).", "r²SCAN+rVV10 single point with independent-particle optics (54 atoms, 36 k-points, 1 k-point for the optics, 75 empty bands): 35 s on 16 vCPUs (Intel Xeon).", "Together these used 44 vCPU-minutes."]}}